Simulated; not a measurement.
{"formula": "BaSrCu10", "space_group": "Pmmm", "property": "electric field gradients and quadrupole couplings", "method": {"name": "r²SCAN", "program": "dft", "known_error": "In our tests on 74 crystals, 83 quadrupole couplings of various elements lay typically 10% from the measured ones, and within 25% four times in five, though small ones can be far off."}, "notes": ["The gradients are for atoms at rest. Vzz is the tensor's principal value of largest size. A coupling is the size of eQVzz/h, for the isotope's tabulated quadrupole moment Q (Stone, IAEA, INDC(NDS)-0833, 2021). A site's number counts its element's sites in the structure's order."], "caution": "Some of these results are doubtful; see the notes after them.", "values": {"sites": {"Ba": {"Vzz_1e21_V_per_m2": 14.5, "asymmetry": 0.02, "isotope": "137Ba", "quadrupole_coupling_size_MHz": 82.8, "highest_NQR_line_MHz": 41.4}, "Sr": {"Vzz_1e21_V_per_m2": 7.59, "asymmetry": 0.03, "isotope": "87Sr", "quadrupole_coupling_size_MHz": 56.0, "highest_NQR_line_MHz": 9.33}, "Cu1": {"Vzz_1e21_V_per_m2": 4.54, "asymmetry": 0.5, "Vzz_axis": "along b", "isotope": "63Cu", "quadrupole_coupling_size_MHz": 24.2, "highest_NQR_line_MHz": 12.6}, "Cu2": {"Vzz_1e21_V_per_m2": 6.56, "asymmetry": 0.47, "Vzz_axis": "along b", "isotope": "63Cu", "quadrupole_coupling_size_MHz": 34.9, "highest_NQR_line_MHz": 18.1}, "Cu3": {"Vzz_1e21_V_per_m2": -3.22, "asymmetry": 0.32, "Vzz_axis": "along a", "isotope": "63Cu", "quadrupole_coupling_size_MHz": 17.1, "highest_NQR_line_MHz": 8.7}, "Cu4": {"Vzz_1e21_V_per_m2": -3.29, "asymmetry": 0.28, "Vzz_axis": "along a", "isotope": "63Cu", "quadrupole_coupling_size_MHz": 17.5, "highest_NQR_line_MHz": 8.86}, "Cu5": {"Vzz_1e21_V_per_m2": 5.48, "asymmetry": 0.48, "Vzz_axis": "at 89° to its shortest bond (to Cu)", "isotope": "63Cu", "quadrupole_coupling_size_MHz": 29.1, "highest_NQR_line_MHz": 15.1}}}, "structure": {"cell": {"a": 3.959, "b": 5.313, "c": 9.207}, "sites": [["Ba", "1a", 0, 0, 0], ["Sr", "1g", 0, 0.5, 0.5], ["Cu", "1d", 0.5, 0, 0.5], ["Cu", "1f", 0.5, 0.5, 0], ["Cu", "2q", 0, 0, 0.3378], ["Cu", "2r", 0, 0.5, 0.1714], ["Cu", "4v", 0.5, 0.2545, 0.2575]], "relaxed_in": "r²SCAN", "starting_structure": "a calculated one from the Alexandria database"}, "ground_state": {"method": "r²SCAN", "program": "dft", "energy_above_hull_meV_per_atom": 37, "magnetic_order": "none"}, "notes_on_the_results": {"notes": ["By Löwdin's projections, Cu1's d orbitals hold 9.78 electrons, and dxy + dx²−y² − (dxz + dyz)/2 − dz² is −0.01, with z along the axis of Vzz; Cu2's d orbitals hold 9.78 electrons, and dxy + dx²−y² − (dxz + dyz)/2 − dz² is −0.01, with z along the axis of Vzz; Cu5's d orbitals hold 9.78 electrons, and dxy + dx²−y² − (dxz + dyz)/2 − dz² is −0.01, with z along the axis of Vzz. These counts move charge from anions to cations, so they compare only between sites with like neighbours, and to about 0.03 electron. A positive imbalance makes Vzz more positive, but uneven p orbitals, which aren't counted, often outweigh it.", "At Ba and Sr, a coarser mesh of k-points may change the gradient by up to a quarter, or by 0.04 × 10²¹ V/m² where it is small."]}, "run_times": {"this_property": ["r²SCAN single point with electric field gradients (12 atoms, 960 k-points): 42 s on 16 vCPUs (Intel Xeon).", "r²SCAN single point with electric field gradients (12 atoms, 448 k-points): 58 s on 4 vCPUs (Intel Xeon).", "r²SCAN single point (12 atoms, 448 k-points): 82 s on 4 vCPUs (Intel Xeon).", "Together these used 21 vCPU-minutes."]}}